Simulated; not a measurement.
{"formula": "Na2Lu2B2TeO10", "space_group": "P2_1/c", "property": "electric field gradients and quadrupole couplings", "method": {"name": "r²SCAN", "program": "dft", "known_error": "In our tests on 74 crystals, 83 quadrupole couplings of various elements lay typically 10% from the measured ones, and within 25% four times in five, though small ones can be far off."}, "notes": ["The gradients are for atoms at rest. Vzz is the tensor's principal value of largest size. A coupling is the size of eQVzz/h, for the isotope's tabulated quadrupole moment Q (Stone, IAEA, INDC(NDS)-0833, 2021). A site's number counts its element's sites in the structure's order.", "Spin–orbit coupling is left out, which can move the gradients at and beside Lu and Te. In our tests it moved some heavy elements' by next to nothing, and Bi's in Bi₂Se₃ by over half.", "The remaining notes are on the crystal's structure and ground state.", "The gap in r²SCAN is typically 20 to 30% too narrow, by our tests."], "caution": "Some of these results are doubtful; see the notes after them.", "values": {"sites": {"Na": {"Vzz_1e21_V_per_m2": -1.04, "asymmetry": 0.26, "isotope": "23Na", "quadrupole_coupling_size_MHz": 2.62, "highest_NQR_line_MHz": 1.33}, "Lu": {"Vzz_1e21_V_per_m2": -9.68, "asymmetry": 0.47, "isotope": "175Lu", "quadrupole_coupling_size_MHz": 817, "highest_NQR_line_MHz": 171}, "B": {"Vzz_1e21_V_per_m2": 2.69, "asymmetry": 0.41, "Vzz_axis": "at 89° to its shortest bond (to O)", "isotope": "11B", "quadrupole_coupling_size_MHz": 2.64, "highest_NQR_line_MHz": 1.36}, "Te": {"Vzz_1e21_V_per_m2": 15.4, "asymmetry": 0.31}, "O1": {"Vzz_1e21_V_per_m2": 10.6, "asymmetry": 0.09, "isotope": "17O", "quadrupole_coupling_size_MHz": 6.56, "highest_NQR_line_MHz": 1.96}, "O2": {"Vzz_1e21_V_per_m2": 11.6, "asymmetry": 0.15, "isotope": "17O", "quadrupole_coupling_size_MHz": 7.17, "highest_NQR_line_MHz": 2.14}, "O3": {"Vzz_1e21_V_per_m2": -6.28, "asymmetry": 0.76, "isotope": "17O", "quadrupole_coupling_size_MHz": 3.89, "highest_NQR_line_MHz": 1.07}, "O4": {"Vzz_1e21_V_per_m2": 9.58, "asymmetry": 0.44, "isotope": "17O", "quadrupole_coupling_size_MHz": 5.93, "highest_NQR_line_MHz": 1.72}, "O5": {"Vzz_1e21_V_per_m2": -5.57, "asymmetry": 0.82, "isotope": "17O", "quadrupole_coupling_size_MHz": 3.45, "highest_NQR_line_MHz": 0.938}}}, "structure": {"cell": {"a": 6.245, "b": 9.818, "c": 6.652, "beta": 103.54}, "sites": [["Na", "4e", 0.4158, 0.1109, 0.8307], ["Lu", "4e", 0.1265, 0.6663, 0.0225], ["B", "4e", 0.3378, 0.1, 0.3727], ["Te", "2a", 0, 0, 0], ["O", "4e", 0.0041, 0.1519, 0.8211], ["O", "4e", 0.1628, 0.6166, 0.3623], ["O", "4e", 0.1964, 0.0612, 0.4911], ["O", "4e", 0.2919, 0.063, 0.1616], ["O", "4e", 0.4774, 0.6718, 0.0516]], "relaxed_in": "r²SCAN", "starting_structure": "a measured one from the Crystallography Open Database"}, "ground_state": {"method": "r²SCAN", "program": "dft", "energy_above_hull_meV_per_atom": 0, "magnetic_order": "none"}, "notes_on_the_results": {"notes": ["By Löwdin's projections, B's p orbital along the axis of Vzz holds 0.54 electrons, and the two across it 0.64 each on average. These counts move charge from anions to cations, so they compare only between sites with like neighbours, and to about 0.03 electron. In our tests an imbalance of under 0.2 electron followed the gradient poorly.", "Where the asymmetry is near 1, Vzz's sign and axis say little."]}, "run_times": {"this_property": ["r²SCAN single point with electric field gradients (34 atoms, 100 k-points): 18 s on 16 vCPUs (AMD EPYC).", "r²SCAN single point (34 atoms, 100 k-points): 28 s on 16 vCPUs (AMD EPYC).", "Together these used 12 vCPU-minutes."]}}